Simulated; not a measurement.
{"material": "amorphous Mg₁O₀.₆₁N₀.₂₆ on Si", "family": "amorphous insulators on silicon, germanium and other cubic channels", "design": {"channel": "Si", "host": "Mg", "guest": null, "share": 0.5, "nitrogen": 0.3}, "what": "band alignment of amorphous Mg₁O₀.₆₁N₀.₂₆ and Si(001), as the mean of 10 stacks", "method": "A stack is periodic, with two abrupt interfaces on Si(001), and has no native oxide, interlayer, hydrogen or fixed charge. The insulator has just enough extra anions to take the electrons of the faces' cut bonds. The insulator was melted and quenched between the faces by the learned potential PET-MAD, with every mass set to 25 u, under restraints that keep the channel whole, its back bonds free of anions, the anions apart and the film unpolarised. Then r²SCAN relaxed it for up to about eight steps at one k-point, with the channel's inner planes held, and lined up the two sides by the potentials at their atoms. The insulator's edges are medians over 6 cells of the glass alone, which PET-MAD quenched and r²SCAN relaxed. They are from PBE0 with 1/ε∞ of exact exchange, in one snapshot of PET-MAD's zero-point and 300 K vibrations. The channel's edges are HSE06's at r²SCAN's lattice, with the valence edge raised as spin–orbit coupling raises r²SCAN's. The code is our DFT code, but for the channel's lattice and spin–orbit shift and the glass's ε∞, which are VASP's. The optical permittivity is from r²SCAN in VASP.", "check_against_measurements": {"summary": "This method failed its check, against internal photoemission from one group on 12 channels and photoemission from seven groups on silicon. Between channels, a change in the insulator's conduction edge over the channel's valence edge was 0.68 eV off (root mean square), where 0.5 was allowed and predicting no change gives 0.70. A change of insulator was 0.69 eV off for electrons, against 0.64, and 0.87 for holes, against 0.92. Without silica, both were about twice as far off as predicting no change. Against internal photoemission, the conduction edges of insulators other than silica lay 0.5 eV too low on silicon, on average, and 0.5 eV too high on germanium. Barriers for holes were 0.7 eV too high on average, and Al₂O₃'s and HfO₂'s on silicon 0.9 to 2.3 eV too high. Nine of the alloy channels weren't compared, SiGe among them. The channel's gap, which the barrier for electrons subtracts, is unchecked, as are the density, the permittivity and the bonds.", "properties": {}}, "caveats": ["The potential feels no long-range field, and it sets where the ions near the interface end up, and so the interface's dipole. Melting eight pairs again in r²SCAN moved their mean barriers by up to 0.7 eV, and the standard errors leave that out.", "A stack has a gap if r²SCAN gives it over 0.3 eV at its one k-point. The others are averaged in, and the mean is unsound if they are the majority.", "By our own rule, a cell is partly crystallised if its cations' strongest Bragg peak is over half a perfect crystal's. Glassy ones have 0.15 to 0.4 of it, and some lie between.", "The hybrid's gaps of these glasses can miss those of real films by about 2 eV either way. Silica's is 9.9 eV against a measured 8.9 (Afanas'ev and Stesmans, 2000)."], "against_photoemission": "This very pair wasn't compared. In the check's MgO on Si, the insulator's conduction edge over the channel's valence edge is 0.80 eV below one group's measured value, and the barrier for holes is 0.31 eV above what follows from that group's gap of the insulator. Nitrogen moves the valence edge, and this design may miss by another amount.", "percent_of_stacks_with_a_gap": 40.0, "channel_gap_ev": 1.117, "values": {"electron_barrier_ev": null, "hole_barrier_ev": null, "insulator_gap_ev": 3.254, "density_g_cm3": 2.766, "optical_permittivity": 3.708}, "standard_errors_of_sampling": {"electron_barrier_ev": 0.173, "hole_barrier_ev": 0.165, "insulator_gap_ev": 0.13, "density_g_cm3": 0.023, "optical_permittivity": 0.009}, "standard_deviation_between_stacks_ev": 0.489, "with_the_glass_edges_from": {"r2scan": {"electron_barrier_ev": null, "hole_barrier_ev": null}, "hse06": {"electron_barrier_ev": null, "hole_barrier_ev": null}, "dielectric_dependent_pbe0_at_rest": {"electron_barrier_ev": null, "hole_barrier_ev": null}}, "partly_crystallised_but_counted_with_the_rest": {"stacks": "0 of 10", "cells_of_the_glass": "0 of 6"}, "definitions": "The barrier for holes is the channel's valence edge less the insulator's, and that for electrons is the insulator's conduction edge less the channel's. By our own rule, the glass's valence edge passes over one filled level for every 20 anions, which in oxides usually puts it 0.2 to 0.7 eV under the highest, and with nitrogen can put it further. Its conduction edge passes over up to as many empty levels that are spread over fewer than ten atoms.", "notes_on_the_results": {"why_null": "Most of this design's stacks have no gap, so charge can cross their interfaces and pin the line-up. The mean barriers are left null, as are those of each stack with no gap."}, "run_times": ["r²SCAN and HSE06 on the channel's crystal in our DFT code (8 atoms): 26 s on 16 vCPUs (Intel Xeon).", "melt, quench and vibrations of the glass with PET-MAD, 6 runs (140 atoms): 3,152 to 3,461 s each on 4 vCPUs (AMD EPYC).", "r²SCAN relaxation of the glass in our DFT code, 6 runs (140 atoms): 93 to 361 s each on 16 vCPUs (AMD EPYC).", "levels of the glass in our DFT code, once with HSE06 and twice with dielectric-dependent PBE0, 6 runs (140 atoms): 344 to 725 s each on 16 vCPUs (AMD EPYC, Intel Xeon).", "melt and quench of the insulator on the channel with PET-MAD, 10 runs (257 atoms): 597 to 1,260 s each on 16 vCPUs (AMD EPYC, Intel Xeon).", "r²SCAN relaxation of the stack in our DFT code, 10 runs (257 atoms): 114 to 288 s each on 16 vCPUs (AMD EPYC, Intel Xeon)."]}